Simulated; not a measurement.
{"title": "The residual resistivity of TiSi2 (C54) with Ge on sites of Si, 6.2 for each 100 of all its sites, which is 9% of its Si sites", "composition, at.%": {"Ti": 33.3, "Si": 60.5, "Ge": 6.2}, "the perfect crystal": "TiSi2 (C54), Fddd (70)", "series": ["The residual resistivity of TiSi2 (C54) with Ge on sites of Si", "The residual resistivity of TiSi2 (C54) with defects, about 6 for each 100 of all the crystal's sites", "The residual resistivity of silicides with Ge on sites of Si, about 6 for each 100 of all the crystal's sites"], "method": "The Kubo–Greenwood formula, summed by our own script on the levels and velocities of plane-wave PAW DFT in VASP 6.6.1, in r²SCAN, PBEsol and LDA, all on structures that PBEsol relaxed at 400 eV on 2×2×2 k-points. Each method has one self-consistent run on each cell, on 8 other inequivalent k-points, at 400 eV, with a Gaussian smearing of 0.1 eV and the PBE PAW datasets Si, Ti_pv and Ge. The runs have no spin, and no moments were tried. A periodic cell conducts perfectly by itself, so each one's conductivity, as a mean over directions, was summed with an added scattering rate η of 0.1 to 0.5 eV (a Lorentzian's half width), and fitted to 1/(ρ + aη) + cη. The result is the cells' mean ρ, and the extrapolation is our own. The atoms are at rest, so it leaves out phonons, as well as grain boundaries, surfaces, spin–orbit coupling and localisation beyond the cell.", "structures found by": "Three supercells of different shapes each had 70 Ti and 140 Si sites. In each, 13 random Si atoms were replaced by Ge. Each cell was shaken and relaxed on the learned potential PET-MAD, and PBEsol then relaxed its atoms and its cell. The disorder is frozen in, and wasn't annealed. We didn't calculate whether the crystal would hold so much, or would hold it in this form, so a real film may instead have other defects, clusters or a second phase.", "our tests": "We compared about 680 of our results with about 3 defects for each 100 sites, in PBEsol, with the dilute limit by another method and program, which they needn't match exactly. In hosts with ample carriers, about 530 defects with no spin gave a median of 0.99 times that limit, with four fifths between 0.78 and 1.22 times, and all between 0.3 and 2.5. Another 70 weak scatterers, whose limit is under 5 µΩ·cm, gave 0.8 to 2.3 times, and 34 that were run with spin 0.2 to 1.9. In semimetals and other hosts with few carriers, 46 gave 0.1 to 3.3 times. That leaves out the cases that we call unresolved and ten whose guests lay in another place, and no larger amount was compared. The functionals share these errors, so their spread is no bound on them.", "lab check": "This method narrowly passed its lab check on crystals. r²SCAN (or PBEsol, for three with moments) was off by a factor of 1.32 on average, where our limit for passing is 1.35, against the measured residual resistivities of 21 crystals with 2 to 26% of vacancies or solutes. It gave 0.6 to 1.3 times the measured value, but 3.5 times for one nitride whose perfect crystal is unstable. It put in the right order all ten pairs that differ only in amount, and whose measured values differ by over 20%. None had interstitials or exchanged atoms, and none was of NiAl, TiN, Ru, Mo, Rh or Ir.", "doubts": ["Some of these results are doubtful; see the notes after them."], "the methods' range, as % of their mean": 3, "each element's rough share of the states at the Fermi level within the atoms' spheres, in r²SCAN, %": {"Ti": 81, "Si": 16, "Ge": 3}, "the first cell": {"vectors, Å": [[-4.783, -12.313, 4.26], [4.787, 4.112, 12.808], [-11.966, 8.216, 4.271]], "atoms, Å": [["Si", -15.56, -3.42, 10.66], ["Si", -14.38, -2.76, 12.79], ["Si", -2.39, -5.44, 8.53], ["Si", -3.58, -3.42, 6.4], ["Si", -2.39, -2.77, 8.53], ["Si", -2.41, 2.78, 8.55], ["Si", -1.2, 0.72, 6.38], ["Si", -1.2, 3.41, 6.42], ["Si", -4.78, -5.44, 12.8], ["Si", -3.61, -7.47, 10.66], ["Si", -3.58, -4.8, 10.67], ["Si", -2.39, -6.85, 12.8], ["Si", -2.38, -1.34, 12.8], ["Si", -1.19, -3.38, 10.67], ["Si", -1.19, -0.7, 10.67], ["Si", 0.0, -2.75, 12.8], ["Si", 0.01, 2.77, 12.81], ["Si", 1.23, 0.7, 10.71], ["Si", 1.19, 3.41, 10.68], ["Si", 2.4, 1.36, 12.82], ["Si", -2.38, -5.45, 17.06], ["Si", -1.2, -7.49, 14.94], ["Si", -1.2, -4.8, 14.93], ["Si", -4.79, -10.97, 4.26], ["Si", -4.78, -5.45, 4.26], ["Si", 1.2, -3.38, 14.93], ["Si", 1.2, -0.7, 14.94], ["Si", -2.4, -6.86, 4.26], ["Si", -2.36, -1.36, 4.23], ["Si", -1.2, -3.4, 2.13], ["Si", -1.19, -0.71, 2.12], ["Si", -11.97, 5.45, 8.54], ["Si", -4.82, -9.56, 8.56], ["Si", -6.0, 0.7, 6.39], ["Si", -4.78, 1.34, 8.53], ["Si", -9.51, -5.45, 12.76], ["Si", -3.56, 4.83, 6.41], ["Si", -8.33, -4.82, 10.64], ["Si", -2.37, 5.45, 8.54], ["Si", -5.96, -3.39, 10.67], ["Si", -5.92, -0.7, 10.64], ["Si", -4.75, -2.77, 12.81], ["Si", -4.77, 2.78, 12.81], ["Si", -3.57, 0.72, 10.67], ["Si", -3.57, 3.4, 10.68], ["Si", -2.38, 1.35, 12.81], ["Si", -2.39, 6.87, 12.81], ["Si", -1.19, 4.82, 10.68], ["Si", -5.97, -4.81, 14.93], ["Si", 0.0, 5.45, 12.81], ["Si", -3.58, -3.39, 14.94], ["Si", -3.55, -0.69, 14.91], ["Si", -2.37, -2.77, 17.07], ["Si", -7.15, -1.32, 4.25], ["Si", -1.18, 0.72, 14.94], ["Si", -1.19, 3.41, 14.93], ["Si", -4.78, -2.76, 4.26], ["Si", -4.76, 2.75, 4.23], ["Si", -3.59, 0.71, 2.13], ["Si", -8.37, -8.91, 6.39], ["Si", -2.4, 1.34, 4.26], ["Si", -7.16, -5.46, 8.52], ["Si", -6.0, -7.48, 6.39], ["Si", -5.97, -4.81, 6.39], ["Si", -4.79, -6.87, 8.53], ["Si", -4.8, -1.37, 8.55], ["Si", -8.43, 4.81, 6.37], ["Si", -8.41, 7.48, 6.41], ["Si", -11.98, -1.36, 12.8], ["Si", -9.56, -2.77, 12.83], ["Si", -9.58, 2.78, 12.81], ["Si", -8.38, 3.45, 10.69], ["Si", -7.15, 1.42, 12.84], ["Si", -7.2, 6.86, 12.85], ["Si", -5.94, 4.77, 10.71], ["Si", -4.77, 5.47, 12.82], ["Si", -9.58, -1.33, 17.09], ["Si", -8.34, -3.38, 14.94], ["Si", -8.4, -0.68, 14.98], ["Si", -7.19, -2.77, 17.07], ["Si", -7.2, 2.8, 17.07], ["Si", -6.0, 0.7, 14.92], ["Si", -5.98, 3.41, 14.94], ["Si", -9.58, 2.77, 4.27], ["Si", -3.58, 4.83, 14.94], ["Si", -3.59, 7.51, 14.94], ["Si", -7.18, 1.36, 4.26], ["Si", -11.98, -5.45, 8.54], ["Si", -10.76, -7.5, 6.39], ["Si", -10.8, -4.8, 6.43], ["Si", -9.56, -6.87, 8.53], ["Si", -9.54, -1.35, 8.49], ["Si", -8.34, -3.41, 6.42], ["Si", -8.37, -0.7, 6.38], ["Si", -7.16, -2.77, 8.54], ["Si", -7.21, 2.72, 8.57], ["Si", -13.17, 0.77, 10.66], ["Si", -1.2, -4.8, 6.4], ["Si", -11.96, 1.36, 12.81], ["Si", 0.0, -1.38, 8.54], ["Si", -10.77, 4.83, 10.68], ["Si", -10.78, 7.51, 10.69], ["Si", -9.58, 5.45, 12.82], ["Si", 2.39, 2.77, 8.58], ["Si", -8.41, 8.91, 10.67], ["Si", -7.18, 9.56, 12.81], ["Si", 0.0, -5.44, 12.8], ["Si", -10.76, 0.75, 14.95], ["Si", -10.77, 3.42, 14.94], ["Si", -9.57, 1.37, 17.08], ["Si", -9.57, 6.88, 17.08], ["Si", -8.38, 4.83, 14.94], ["Si", -8.37, 7.52, 14.96], ["Si", -7.18, 5.47, 17.07], ["Si", -7.18, 10.98, 17.08], ["Si", -5.99, 8.93, 14.94], ["Si", -10.77, -0.69, 19.21], ["Si", -9.59, 5.46, 4.25], ["Si", -14.34, -1.34, 8.5], ["Si", -8.39, 0.72, 19.2], ["Si", -13.17, -0.69, 6.39], ["Si", -12.0, -2.75, 8.5], ["Si", -11.98, 2.77, 8.53], ["Si", -10.78, 0.71, 6.39], ["Si", -10.78, 3.4, 6.4], ["Si", -9.62, 1.36, 8.51], ["Si", -9.61, 6.88, 8.55], ["Ti", -1.2, -6.13, 10.67], ["Ti", -2.4, -8.2, 8.53], ["Ti", -1.2, 2.06, 10.69], ["Ti", -2.39, 0.0, 8.54], ["Ti", -3.58, -6.15, 14.94], ["Ti", 0.01, 4.12, 8.54], ["Ti", -1.19, -2.04, 14.94], ["Ti", -2.39, -4.1, 12.8], ["Ti", -3.59, -2.05, 2.13], ["Ti", 0.0, 0.01, 12.81], ["Ti", -5.99, -10.27, 6.4], ["Ti", 2.39, 4.11, 12.81], ["Ti", -3.59, -6.14, 6.4], ["Ti", -4.79, -8.21, 4.24], ["Ti", -1.19, -2.05, 6.4], ["Ti", -2.39, -4.1, 4.26], ["Ti", 1.19, 2.06, 6.4], ["Ti", 0.0, 0.0, 4.26], ["Ti", -3.57, 6.16, 10.67], ["Ti", -4.76, 4.11, 8.56], ["Ti", -5.97, -2.05, 14.94], ["Ti", -7.17, -4.11, 12.8], ["Ti", -3.57, 2.07, 14.93], ["Ti", -4.77, 0.02, 12.8], ["Ti", -1.19, 6.17, 14.94], ["Ti", -2.39, 4.11, 12.81], ["Ti", -8.36, -6.16, 6.41], ["Ti", -4.78, -4.12, 17.07], ["Ti", -5.99, -2.06, 6.4], ["Ti", -7.15, -4.1, 4.26], ["Ti", -3.58, 2.07, 6.4], ["Ti", -4.79, 0.01, 4.25], ["Ti", -5.97, -6.15, 10.67], ["Ti", -7.17, -8.21, 8.53], ["Ti", -3.58, -2.05, 10.67], ["Ti", -4.78, -4.11, 8.53], ["Ti", -10.76, -2.03, 14.94], ["Ti", -11.99, -4.08, 12.8], ["Ti", -8.38, 2.07, 14.94], ["Ti", -9.58, 0.02, 12.84], ["Ti", -5.98, 6.17, 14.95], ["Ti", -7.18, 4.13, 12.81], ["Ti", -8.37, -2.04, 19.21], ["Ti", -4.78, 8.22, 12.82], ["Ti", -10.78, -2.04, 6.4], ["Ti", -7.19, 0.02, 17.08], ["Ti", -8.39, 2.05, 6.4], ["Ti", -4.79, 4.15, 17.07], ["Ti", -5.98, 6.15, 6.39], ["Ti", -7.19, 4.12, 4.25], ["Ti", -8.36, -2.07, 10.65], ["Ti", -9.56, -4.11, 8.52], ["Ti", -5.96, 2.06, 10.68], ["Ti", -7.17, -0.01, 8.52], ["Ti", 1.2, -2.04, 10.68], ["Ti", 0.0, -4.11, 8.54], ["Ti", -8.37, 10.27, 14.95], ["Ti", -9.57, 8.21, 12.82], ["Ti", -10.77, 2.07, 19.2], ["Ti", -11.95, 0.02, 17.09], ["Ti", -13.17, 2.06, 6.4], ["Ti", -9.58, 4.13, 17.07], ["Ti", -10.78, 6.15, 6.4], ["Ti", -7.18, 8.23, 17.08], ["Ti", -13.18, -2.05, 10.66], ["Ti", -14.36, -4.1, 8.53], ["Ti", -10.78, 2.1, 10.67], ["Ti", -11.98, 0.01, 8.51], ["Ti", -8.4, 6.17, 10.69], ["Ti", -9.59, 4.1, 8.54], ["Ge", -3.6, -8.91, 6.39], ["Ge", -3.59, -0.7, 6.39], ["Ge", 0.0, 1.35, 8.55], ["Ge", -5.98, 3.41, 6.41], ["Ge", -7.17, -1.34, 12.8], ["Ge", -4.78, -1.37, 17.08], ["Ge", -7.18, 5.46, 8.54], ["Ge", -10.77, -3.43, 10.66], ["Ge", -10.78, -0.67, 10.66], ["Ge", -8.35, 0.72, 10.68], ["Ge", -5.98, 7.52, 10.67], ["Ge", -4.78, 1.4, 17.07], ["Ge", -13.16, -0.67, 14.95]]}, "notes_on_the_results": {"doubts": ["In r²SCAN, PBEsol and LDA a higher range of η moves the value by over 20%.", "The perfect crystal should give zero, but gives 1.1 µΩ·cm in r²SCAN, 1.4 µΩ·cm in PBEsol and 1.4 µΩ·cm in LDA, as the fit can take low transitions between a crystal's own bands for scattering. So the method may not resolve this value, which could be much too high."]}, "run_times": ["relaxations with the learned potential PET-MAD, and not DFT, 4 runs (210 atoms): 17 to 32 s each on 4 vCPUs (AMD EPYC, Intel Xeon).", "PBEsol relaxation, in VASP, 4 runs (210 atoms): 601 to 2,059 s each on 32 vCPUs (AMD EPYC, Intel Xeon).", "r²SCAN single point with optical matrix elements, in VASP, 6 runs (210 atoms): 2,359 to 3,531 s each on 32 vCPUs (AMD EPYC).", "PBEsol single point with optical matrix elements, in VASP, 6 runs (210 atoms): 1,251 to 2,567 s each on 32 vCPUs (AMD EPYC).", "LDA single point with optical matrix elements, in VASP, 6 runs (210 atoms): 875 to 2,268 s each on 32 vCPUs (AMD EPYC, Intel Xeon)."]}